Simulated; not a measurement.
{"formula": "Ag2Sb", "space_group": "C2/m", "property": "Mössbauer parameters", "of": {"nucleus": "121Sb"}, "method": {"name": "r²SCAN", "program": "dft", "known_error": "In our tests its isomer shifts missed 16 measured ones by 0.5 mm/s on average, and its quadrupole couplings missed 83 measured ones of various elements, three of them Sb's, by 10% in the median."}, "notes": ["The parameters are for atoms at rest. Velocities are for the γ ray of 37.13 keV. The coupling is eQVzz, for the ground level's tabulated quadrupole moment Q of −543 mb (Stone, IAEA, INDC(NDS)-0833, 2021).", "The isomer shift is against InSb, from the density at the nucleus by a straight line that is fitted to the measured shifts of 16 sites. In our tests that line put InSb itself at +0.47 mm/s, and not at zero. How well it ranks similar crystals hasn't been tested.", "Spin–orbit coupling is left out, which can move the gradients at and beside Sb. In our tests it moved some heavy elements' by next to nothing, and Bi's in Bi₂Se₃ by over half."], "caution": "Some of these results are doubtful; see the notes after them.", "values": {"sites": {"Sb": {"isomer_shift_mm_per_s": -2.64, "quadrupole_coupling_mm_per_s": -3.64, "Vzz_1e21_V_per_m2": 8.29, "asymmetry": 0.5, "Vzz_axis": "along b (towards a neighbouring Sb)"}}}, "structure": {"cell": {"a": 11.309, "b": 3.112, "c": 7.609, "beta": 112.43}, "sites": [["Ag", "4i", 0.0536, 0, 0.2793], ["Ag", "4i", 0.3657, 0, 0.9798], ["Sb", "4i", 0.332, 0, 0.3373]], "relaxed_in": "r²SCAN", "starting_structure": "a calculated one from the Alexandria database"}, "ground_state": {"method": "r²SCAN", "program": "dft", "energy_above_hull_meV_per_atom": 102, "magnetic_order": "none"}, "notes_on_the_results": {"notes": ["At Sb, a coarser mesh of k-points changes the quadrupole coupling by 0.29 mm/s.", "By Löwdin's projections, Sb's valence shell holds 1.85 s and 3.62 p electrons, of which the p orbital along the axis of Vzz holds 1.05 electrons, and the two across it 1.28 each on average. These counts move charge from anions to cations, so they compare only between sites with like neighbours, and to about 0.03 electron. In our tests such counts followed large changes of a gradient, but not always those of about 10%. In a few test crystals an s electron was worth about −19 mm/s of shift, and a p electron +1.", "The remaining notes are on the crystal's structure and ground state.", "Another structure of this formula, one built by analogy in space group P4/nmm, lies 44 meV per atom below the crystal."]}, "run_times": {"this_property": ["r²SCAN single point with electric field gradients, 2 runs (6 atoms): 16 s (1,470 k-points) and 25 s (3,240 k-points) on 16 vCPUs (AMD EPYC).", "r²SCAN single point (6 atoms, 800 k-points): 41 s on 4 vCPUs (AMD EPYC).", "Together these used 14 vCPU-minutes."]}}